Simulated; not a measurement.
{"formula": "Ba4ZnNb3O12", "space_group": "Im-3m", "property": "magnetic moments under pressure", "method": {"name": "r²SCAN, from cells of slightly less and more volume with the shape and atoms relaxed, at 0 K", "program": "dft", "known_error": "In our tests of r²SCAN on three strongly magnetic metals, the net moment's fall with pressure was within 12% of the measured one in two of them, but three times too small in YFe₂, and in 29 crystals whose d ln m/d ln V was 1 or more, another meta-GGA found no magnetic order in half, and typically differed by a factor of two in the rest."}, "notes": ["The remaining notes are on the crystal's structure and ground state.", "Without a U, r²SCAN can turn an insulating oxide or halide with moments into a metal.", "r²SCAN can give a metal moments that are too large, or that the real one lacks, and can choose the wrong order."], "caution": "Some of these results are doubtful; see the notes after them.", "values": {"log_moment_slope_with_log_volume": null, "hydrostatic_bulk_modulus_GPa": 158}, "structure": {"cell": {"a": 8.199}, "sites": [["Ba", "8c", 0.25, 0.25, 0.25], ["Zn", "2a", 0, 0, 0], ["Nb", "6b", 0, 0.5, 0.5], ["O", "12d", 0.25, 0, 0.5], ["O", "12e", 0.2614, 0, 0]], "relaxed_in": "r²SCAN", "starting_structure": "a calculated one from the Alexandria database"}, "ground_state": {"method": "r²SCAN", "program": "dft", "energy_above_hull_meV_per_atom": 43, "magnetic_order": "ferromagnetic"}, "notes_on_the_results": {"notes": ["With 2% less and more volume (steps of 0.02 in ln V), and the shape and atoms relaxed, in the same magnetic order, the pressure changes by +3.31 and −3.02 GPa, which is a bulk modulus of 158 GPa.", "The integral of the spin density's size, which is 0.05 μB per atom, changes by −1.80% when squeezed and by +0.99% when stretched. Those make no single slope, as where the spin state changes. The squeezed side alone gives a d ln m/d ln V of 0.90 and the stretched side 0.49, and neither counts as a result.", "The remaining notes are on the crystal's structure and ground state.", "The ground state's Fermi level lies about 0.4 eV above a gap of about 2.4 eV, with 1 electron between them for every 20 atoms. A functional without exact exchange, or a high symmetry, can spread out a carrier that the real crystal traps."]}, "run_times": {"this_property": ["r²SCAN relaxation in a fixed cell, 3 runs (20 atoms, 7×7×7 k-mesh, spin-polarised, 3 steps): 16 to 24 s each on 16 vCPUs (AMD EPYC), summing to 57 s."]}}